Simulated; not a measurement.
{"formula": "Co3FeS8", "space_group": "R-3", "property": "plasma frequency and Fermi velocity", "method": {"name": "r²SCAN", "program": "The DFT code and BoltzTraP2 26.3.1", "known_error": "In our tests on 28 metals, its plasma frequencies missed the measured ones by 13% in the median and were mostly too high, most of all in the magnets Fe and FeSn, at 1.7 and 2.6 times the measured."}, "notes": ["BoltzTraP2 interpolated the bands from 5226 irreducible k-points. The sums over the Fermi surface are at 300 K, without spin–orbit coupling. The plasma frequency is Drude's, unscreened. All electrons are taken to have one mean free path λ, which isn't calculated. Correlations that make electrons heavier are left out.", "These are the figures of the magnetic order that is given, and can change much with that order.", "The remaining notes are on the crystal's structure and ground state.", "Without a U, r²SCAN can turn an insulating sulfide or selenide with moments into a metal, as r²SCAN did GaV₄S₈ in our tests, though most such metals had no gap in HSE06 either.", "r²SCAN can give a metal moments that are too large, or that the real one lacks, and can choose the wrong order."], "structure": {"cell": {"a": 7.771, "c": 9.527}, "sites": [["Co", "9d", 0.5, 0, 0.5], ["Fe", "3b", 0, 0, 0.5], ["S", "6c", 0, 0, 0.1094], ["S", "18f", 0.0185, 0.2554, 0.3719]], "relaxed_in": "r²SCAN", "starting_structure": "a calculated one from the Materials Project"}, "values": {"plasma_frequency_eV": 1.97, "rms_fermi_velocity_1e5_m_per_s": 2.61, "resistivity_times_mean_free_path_1e-16_ohm_m2": 36.1, "lowest_plasma_frequency_eV": 1.95, "highest_plasma_frequency_eV": 2.01, "resistivity_times_mean_free_path_along_best_axis_1e-16_ohm_m2": 33.9, "resistivity_times_mean_free_path_along_worst_axis_1e-16_ohm_m2": 37.2, "spin_polarisation_of_current_percent": 100}, "ground_state": {"method": "r²SCAN", "program": "dft", "energy_above_hull_meV_per_atom": 12, "magnetic_order": "ferromagnetic"}, "notes_on_the_results": {"notes": ["The plasma frequency is 1.95 eV in the ab plane and 2.01 along c, with a root mean square of 1.97.", "The resistivity times λ is 37.2 × 10⁻¹⁶ Ω m² in the ab plane and 33.9 along c, with a harmonic mean of 36.1.", "The mean plasma frequency is 1.97 eV for the majority spin and 0.00 eV for the minority spin, which add in squares. In these sums the two spins have 0.30 and 0.00 states per eV and atom. With one relaxation time, the current's spin polarisation is 100%, in favour of the majority spin."]}, "run_times": {"this_property": ["r²SCAN single point with band energies, 18 runs (12 atoms, 648 k-points, spin-polarised): from 20 s (bands at 78 k-points) to 45 s (bands at 654 k-points) on 16 vCPUs (AMD EPYC), summing to 10 min.", "BoltzTraP2, band interpolation and Boltzmann transport, 4 runs (12 atoms, 6 bands): from 3 s (78 irreducible k-points) to 15 s (1,650 irreducible k-points) on 4 vCPUs (AMD EPYC), summing to 26 s.", "BoltzTraP2, band interpolation and Boltzmann transport (12 atoms, 6 bands, 5,226 irreducible k-points): 2.1 min on 32 vCPUs (AMD EPYC).", "Together these used 3.9 vCPU-hours."]}}